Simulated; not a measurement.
{"formula": "Tl6SI4", "space_group": "P4/mnc", "property": "an insulator's quasiparticle gap, as photoemission measures it", "method": {"name": "G₀W₀, starting from the crystal as relaxed in r²SCAN+rVV10", "program": "dft", "settings": {"start": "HSE06"}, "as_run": ["G₀W₀ from HSE06, by the DFT code, on the structure that r²SCAN+rVV10 relaxed in the DFT code, with the screening's full dependence on frequency and without spin–orbit coupling or phonons."], "by_quantity": ["band gap, least direct gap: G₀W₀ from HSE06"], "in_general": "One step of many-body perturbation theory corrects a starting functional's band edges for screened exchange and correlation. Excitons, phonons and spin–orbit coupling, which usually lower absorption edges, are left out. Started from r²SCAN it averaged 0.1 eV above 24 simple solids' measured gaps, and started from HSE06 0.3, scattering by 0.2. From r²SCAN, shallow filled d levels left gaps too narrow, by 1.4 eV in CuCl and 0.5 in ZnO, probably partly because our basis is incomplete. The DFT code calculates the quasiparticle levels. Our own scripts extrapolate them in plane waves and k-points, interpolate the corrections onto the crystal's denser bands, and for heavy atoms may estimate spin–orbit coupling from its effect in r²SCAN."}, "notes": ["G₀W₀ from HSE06, by the DFT code, on the structure that r²SCAN+rVV10 relaxed in the DFT code, with the screening's full dependence on frequency and without spin–orbit coupling or phonons."], "values": {"band_gap_by_G₀W₀_from_HSE06_in_eV": 2.68, "least_direct_gap_by_G₀W₀_from_HSE06_in_eV": 2.68, "excess_of_the_least_direct_gap_over_the_band_gap_by_G₀W₀_from_HSE06_in_eV": 0}, "structure": {"cell": {"a": 9.123, "c": 9.635}, "sites": [["Tl", "4e", 0, 0, 0.2999], ["Tl", "8h", 0.1086, 0.3106, 0], ["S", "2a", 0, 0, 0], ["I", "8g", 0.1623, 0.6623, 0.25]], "relaxed_in": "r²SCAN+rVV10", "starting_structure": "a measured one from the Crystallography Open Database"}, "notes_on_the_results": {"notes": ["Band gap by G₀W₀: 2.68 eV, direct, at Γ.", "In HSE06, G₀W₀'s two edge states lie 2.02 eV apart. With bare exact exchange in place of HSE06's exchange and correlation they would lie 6.5 eV apart, so screening takes back 3.8 eV. The quasiparticles' weights Z are 0.79 at the top and 0.82 at the bottom.", "Convergence: 8 k-points, with the screening and the empty bands cut off at 100 eV, give an unconverged 2.41 eV. Extrapolating the mesh, from 4 and 8 points, changes that by +0.02 eV. Extrapolating the basis, by runs with harder PAW files and cutoffs of up to 260 eV on a coarser mesh, from r²SCAN, and by a remainder that is fitted to higher cutoffs in small cells, changes it by +0.25 eV. The numerical error is about ±0.06 eV, mostly from the basis.", "Spin–orbit coupling narrows r²SCAN's gap by 0.24 eV."], "on_the_method": {"caveats": ["The numerical error is about ±0.06 eV, mostly from the basis."], "uncertainty_of_the_calculation": {"band gap": "0.06 eV"}}}, "run_times": {"this_calculation": ["G₀W₀@HSE06 quasiparticle energies with their ground state (22 atoms, 4 k-points, 1,973 bands, 100 eV screening cutoff): 67 s on 16 vCPUs (AMD EPYC).", "G₀W₀@HSE06 quasiparticle energies with their ground state (22 atoms, 8 k-points, 1,973 bands, 100 eV screening cutoff): 2.5 min on 60 vCPUs (Intel Xeon).", "G₀W₀@r²SCAN quasiparticle energies with their ground state, 2 runs (22 atoms, 1 k-point): 27 s (1,973 bands, 100 eV screening cutoff) and 49 s (2,159 bands, 105 eV screening cutoff) on 4 vCPUs (AMD EPYC).", "G₀W₀@r²SCAN quasiparticle energies with their ground state (22 atoms, 1 k-point, 4,059 bands, 165 eV screening cutoff): 75 s on 16 vCPUs (Intel Xeon).", "G₀W₀@r²SCAN quasiparticle energies with their ground state (22 atoms, 1 k-point, 7,833 bands, 260 eV screening cutoff): 3.9 min on 60 vCPUs (AMD EPYC).", "r²SCAN+rVV10 single point with band energies (22 atoms, 3×3×3 k-mesh, bands at 1 k-point): 10 s on 4 vCPUs (AMD EPYC).", "r²SCAN single point, 2 runs (22 atoms): 11 s (3×3×3 k-mesh) and 16 s (54 k-points) on 4 vCPUs (AMD EPYC).", "r²SCAN single point with band energies (22 atoms, 3×3×3 k-mesh, bands at 52 k-points): 24 s on 16 vCPUs (Intel Xeon).", "r²SCAN single point with band energies (22 atoms, 3×3×3 k-mesh, bands at 5 k-points): 11 s on 4 vCPUs (AMD EPYC).", "r²SCAN+SOC single point with band energies (22 atoms, 3×3×3 k-mesh, with a search for the band edges over many further k-points): 33 s on 16 vCPUs (Intel Xeon).", "Together these used 7.4 vCPU-hours."]}}